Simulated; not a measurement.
{"formula": "Ba2YSbO6", "space_group": "Fm-3m", "property": "phonon spectrum", "method": {"name": "harmonic phonons by finite displacements in r²SCAN", "program": "The DFT code for the forces and phonopy 4.13 for the interpolation, with our own scripts for the force constants and sums", "known_error": "In our tests of r²SCAN on insulators without moments, the highest optical frequency at Γ, without any longitudinal shift, was typically 1.3% from the measured one (91 crystals) and the entropy at 298 K 1.2% (62), with nine in ten within about 6 and 4%, but one soft polar mode was 30% too low."}, "notes": ["The force constants are from frozen waves at 8 distinct wavevectors, on a superlattice that is at least 23 Å across.", "The LO–TO splitting is from Born charges and ε∞ found by perturbation theory with r²SCAN.", "The sums over the modes are given whether or not the crystal survives to each temperature, and leave out anharmonicity and thermal expansion.", "An instability between the calculated wavevectors could be missed, as could a weak one to a uniform strain.", "The Debye temperature is that of a Debye spectrum with the same mean frequency, and can lie far from the usual one, which rests on the sound waves.", "The dispersion's lines are in the reciprocal axes of the conventional cell, and run from Γ up to the wave that doubles the primitive cell. At ζ = 0 the longitudinal modes have their shift for that direction.", "The values leave out spin–orbit coupling.", "The remaining notes are on the crystal's structure and ground state.", "The gap in r²SCAN is typically 20 to 30% too narrow, by our tests."], "caution": "Some of these results are doubtful; see the notes after them.", "structure": {"cell": {"a": 8.434}, "sites": [["Ba", "8c", 0.25, 0.25, 0.25], ["Y", "4a", 0, 0, 0], ["Sb", "4b", 0.5, 0.5, 0.5], ["O", "24e", 0.2639, 0, 0]], "relaxed_in": "r²SCAN", "starting_structure": "a calculated one from the Materials Project"}, "values": {"has_imaginary_modes": null, "highest_frequency_cm-1": 760, "optical_frequencies_at_gamma_cm-1": [26, 26, 26, 101, 101, 101, 111, 111, 111, 231, 231, 231, 236, 236, 236, 326, 326, 326, 371, 371, 371, 567, 567, 615, 615, 615, 760], "frequencies_at_zone_boundary_cm-1": {"X": [80, 81, 81, 85, 86, 86, 120, 120, 134, 157, 205, 205, 212, 214, 214, 262, 262, 267, 330, 330, 357, 357, 413, 444, 569, 609, 612, 612, 704, 742], "L": [82, 82, 86, 86, 93, 97, 125, 138, 138, 147, 147, 197, 211, 220, 225, 225, 276, 276, 335, 335, 350, 350, 410, 423, 552, 552, 623, 623, 736, 749]}, "dispersion_cm-1": {"(ζ, 0, 0)": {"ζ = 0": [0, 0, 0, 26, 26, 26, 101, 101, 101, 111, 111, 142, 231, 231, 236, 236, 236, 279, 326, 326, 371, 371, 371, 423, 567, 567, 615, 615, 715, 760], "ζ = 1/2": [58, 58, 63, 91, 95, 95, 104, 115, 115, 132, 132, 179, 226, 230, 230, 249, 249, 252, 329, 329, 365, 365, 393, 430, 568, 579, 613, 613, 713, 754], "ζ = 1": [80, 81, 81, 85, 86, 86, 120, 120, 134, 157, 205, 205, 212, 214, 214, 262, 262, 267, 330, 330, 357, 357, 413, 444, 569, 609, 612, 612, 704, 742]}, "(ζ, ζ, 0)": {"ζ = 0": [0, 0, 0, 26, 26, 26, 101, 101, 101, 111, 111, 142, 231, 231, 236, 236, 236, 279, 326, 326, 371, 371, 371, 423, 567, 567, 615, 615, 715, 760], "ζ = 1/2": [73, 76, 85, 92, 96, 106, 128, 129, 135, 145, 147, 179, 210, 224, 231, 244, 258, 282, 330, 331, 354, 354, 411, 426, 552, 578, 612, 623, 728, 747], "ζ = 1": [80, 81, 81, 85, 86, 86, 120, 120, 134, 157, 205, 205, 212, 214, 214, 262, 262, 267, 330, 330, 357, 357, 413, 444, 569, 609, 612, 612, 704, 742]}, "(ζ, ζ, ζ)": {"ζ = 0": [0, 0, 0, 26, 26, 26, 101, 101, 101, 111, 111, 142, 231, 231, 236, 236, 236, 279, 326, 326, 371, 371, 371, 423, 567, 567, 615, 615, 715, 760], "ζ = 1/4": [57, 57, 85, 90, 96, 97, 97, 102, 102, 125, 125, 145, 226, 229, 229, 257, 257, 262, 325, 325, 365, 365, 389, 426, 559, 559, 619, 619, 723, 757], "ζ = 1/2": [82, 82, 86, 86, 93, 97, 125, 138, 138, 147, 147, 197, 211, 220, 225, 225, 276, 276, 335, 335, 350, 350, 410, 423, 552, 552, 623, 623, 736, 749]}}, "density_of_states": {"bin_width_cm-1": 40, "percent_of_modes": [0, 6, 18, 11, 5, 11, 9, 1, 12, 2, 6, 0, 0, 2, 4, 7, 0, 1, 6]}, "mean_frequency_cm-1": 296, "mean_frequency_by_element_cm-1": {"Ba": 96, "Y": 212, "Sb": 250, "O": 383}, "debye_temperature_of_the_mean_frequency_K": 567, "widest_gap_cm-1": 108, "branch_groups": [{"branches": 18, "range_cm-1": [0, 286], "kinetic_energy_percent": {"O": 41, "Ba": 33, "Y": 16, "Sb": 10}}, {"branches": 6, "range_cm-1": [324, 444], "kinetic_energy_percent": {"O": 80, "Sb": 16}}, {"branches": 4, "range_cm-1": [552, 623], "kinetic_energy_percent": {"O": 97}}, {"branches": 2, "range_cm-1": [704, 760], "kinetic_energy_percent": {"O": 96}}], "zero_point_energy_meV_per_atom": 55.0, "vibrational_free_energy_meV_per_atom": {"50 K": 55, "100 K": 52, "200 K": 39, "298 K": 17, "600 K": -87, "1000 K": -282}, "vibrational_entropy_J_per_K_mol_atoms": {"50 K": 2.2, "100 K": 7.6, "200 K": 17.3, "298 K": 24.9, "600 K": 40.4, "1000 K": 52.7}, "isochoric_heat_capacity_J_per_K_mol_atoms": {"50 K": 4.9, "100 K": 10.7, "200 K": 17.3, "298 K": 20.4, "600 K": 23.5, "1000 K": 24.4}, "isochoric_specific_heat_at_298_K_J_per_g_K": 0.351, "mean_on_site_force_constant_N_per_m": {"Ba": 89, "Y": 270, "Sb": 588, "O": 176}, "rms_displacement_along_one_axis_at_298_K_Å": null, "rms_displacement_along_one_axis_at_0_K_Å": null}, "ground_state": {"method": "r²SCAN", "program": "dft", "energy_above_hull_meV_per_atom": 0, "magnetic_order": "none"}, "notes_on_the_results": {"notes": ["The optical frequencies at Γ are without the shift of the longitudinal modes, which takes none above the highest.", "The zone's boundary is listed only where a wave doubles the cell. The softest mode there has 100% of its kinetic energy on Ba, and moves the atoms mostly along the wavevector. Ba moves furthest.", "A mode at Γ or on the zone's boundary is too soft, beside the calculation's noise, to be sure of its frequency or that it's real, so the displacements are unsettled and may be far off, and the sums at 50 to 200 K are less sure than the rest."]}, "run_times": {"this_property": ["r²SCAN single point, 13 runs: from 4 s (10 atoms, 4×4×4 k-mesh) to 37 s (20 atoms, 32 k-points) on 4 vCPUs, summing to 3.4 min.", "r²SCAN single point, 25 runs (40 atoms, 16 k-points): 8 to 38 s each on 16 vCPUs, summing to 8.8 min.", "r²SCAN DFPT permittivity and Born charges with their ground state (10 atoms, 4×4×4 k-mesh, further k-points of its own for the field's response): 9 s on 4 vCPUs (AMD EPYC 9R45).", "phonopy, phonon spectrum and thermal properties from given force constants (10 atoms): 3 s on 4 vCPUs (AMD EPYC).", "phonopy, phonon density of states from given force constants (10 atoms): 4 s on 4 vCPUs (AMD EPYC).", "phonopy, phonon dispersion from given force constants (10 atoms): 3 s on 4 vCPUs (AMD EPYC).", "Together these used 2.6 vCPU-hours."]}}